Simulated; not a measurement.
{"formula": "Zr3Co2Rh", "space_group": "P4/mmm", "property": "optical response and colour of a metal", "method": {"name": "r²SCAN", "program": "dft", "known_error": "In our tests on 21 metals, its reflectance near 633 nm missed the measured one by 4 percentage points in the median, but by 19 to 28 in copper, TiN and AuAl₂, and in an earlier test by 38 in VN."}, "notes": ["The spectrum is that of independent particles, without local fields or spin–orbit coupling. The free electrons' damping isn't calculated, but taken as 0.1 eV. The transitions between bands are smeared by 0.1 eV, and their lifetimes, which would smooth peaks and dips, are left out.", "A reflectance is a flat surface's at normal incidence, and the colour is that of its mirror reflection in daylight. They and ε are means over polarisations. The film is free-standing and has that mean ε, and the sunlight is AM1.5G. The sphere is far smaller than the wavelength, and a value for a range is a mean over photon energy. The dip is the lowest clear local minimum from 390 to 750 nm, and its place is only rough.", "These are the figures of the magnetic order that is given, and can change much with that order. The plasma energy and colour can be far off if the moments are false.", "The lowest plasmon is taken as the first energy at which ε₁ rises through zero with an ε₂ under 2, or under 5 if that zero is sharp. The strongest peak of energy loss can lie far higher. Over 8 eV ε₁ often grazes zero, so the plasmon can be many eV wide, and another zero could have counted. Its energy hasn't been tested against measurement.", "The remaining notes are on the crystal's structure and ground state.", "r²SCAN puts the magnetic metals Cr, Fe and Co too low in energy beside many of their compounds, so one that has been made can seem unstable, most of all where that element is among its competing phases.", "r²SCAN can give a metal moments that are too large, or that the real one lacks, and can choose the wrong order."], "structure": {"cell": {"a": 3.247, "c": 9.642}, "sites": [["Zr", "1a", 0, 0, 0], ["Zr", "2g", 0, 0, 0.3287], ["Co", "2h", 0.5, 0.5, 0.1675], ["Rh", "1d", 0.5, 0.5, 0.5]], "relaxed_in": "r²SCAN", "starting_structure": "a calculated one from the Alexandria database"}, "values": {"unscreened_plasma_energy_of_free_electrons_eV": 4.22, "least_unscreened_plasma_energy_over_polarisations_eV": 3.17, "polarisation_of_plasmon_and_onset": "across c", "lowest_plasmon_eV": 13.98, "interband_onset_eV": null, "reflectance_percent": {"450 nm": 46, "550 nm": 46, "633 nm": 47, "650 nm": 47}, "permittivity_at_633_nm": {"ε1": 4.0, "ε2": 17}, "dip_in_reflectance": {"wavelength_nm": 490, "reflectance_percent": 44}, "interband_ε2": {"0.5 eV": 63, "0.75 eV": 43, "1 eV": 27, "1.25 eV": 18, "1.5 eV": 17, "2 eV": 16, "3 eV": 17, "5 eV": 13}, "colour_CIELAB": {"L*": 74, "a*": 1, "b*": 0, "C*": 1}, "sunlight_absorbed_by_an_opaque_piece_percent": 45, "daylight_through_a_10_nm_film_percent": 28, "width_of_hyperbolic_range_eV": 0.0, "absorption_of_a_small_sphere_in_water_um2_per_um3": {"400 to 700 nm": 13, "700 to 1350 nm": 7.0}, "mean_interband_ε2_from_800_to_2500_nm": 31}, "ground_state": {"method": "r²SCAN", "program": "dft", "energy_above_hull_meV_per_atom": 17, "magnetic_order": "ferromagnetic"}, "notes_on_the_results": {"notes": ["The free electrons' plasma energy is 4.22 eV (4.7 across c and 3.2 along c). The plasmon is given for light polarised across c, where the crystal conducts best. That polarisation's ε₁ first rises through zero at 1.52 eV, but with an ε₂ of 16 that is too damped to count as a plasmon. The lowest zero that is sharp, or has little loss, is the plasmon at 13.98 eV.", "For light polarised across c, the ε₂ of the transitions between bands is already over 1 at 0.3 eV, the lowest energy that is looked at, so no onset is given. A clear window, in which it stays under 1 just above the plasmon, is looked for only where the plasmon lies under 5 eV.", "At 633 nm, depending on the polarisation, it reflects 45% across c and 51% along c, a contrast of 6 points.", "The absorption of a small sphere of it in water has no strong, clear peak between 0.5 and 5 eV, but rises to 43 μm² per μm³ by 5 eV. The sphere's plasmon needs ε₁ near −3.5 and a small ε₂.", "From 1.40 eV to 1.51 eV, ε₁ is negative for one polarisation and positive for another. But to count as hyperbolic it has to be larger in size than ε₂ in both, and no such range is 0.05 eV wide. Within that stretch it comes nearest at 1.46 eV, where ε is −1.1 + 15i across c and 1.3 + 21i along c."]}, "run_times": {"this_property": ["r²SCAN single point with independent-particle optics (6 atoms, 1,024 k-points, 109 bands, k·p interpolation between the k-points, spin-polarised): 2.6 min on 4 vCPUs (AMD EPYC)."]}}